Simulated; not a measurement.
{"formula": "SrBiTeO6", "space_group": "P-31c", "property": "dielectric response", "method": {"name": "PBEsol perturbation theory, at 0 K", "program": "dft", "known_error": "In our tests of PBEsol on magnetic insulators, nearly all with a U, the electronic permittivity was typically 17% above the measured one (17 crystals, whose mean errors ran from 5 to 40%), and the static one typically 15% off, mostly too high, and at worst by about 43% (19, many measured at room temperature)."}, "notes": ["HSE06, or a U, can also open a gap in a crystal that is really a metal, and an insulator's response then doesn't apply to it.", "The remaining notes are on the crystal's structure and ground state.", "Without a U, r²SCAN can turn an insulating oxide or halide with moments into a metal.", "r²SCAN can give a metal moments that are too large, or that the real one lacks, and can choose the wrong order.", "By the formula's charges, its Bi or Te has a partly filled s shell, so in the real crystal those ions may split into two valences, and have no moments. In our tests the lowest forms of BaBiO₃, SrBiO₃ and BiO₂ had two Bi sites and no moments."], "caution": "Some of these results are doubtful; see the notes after them.", "structure": {"cell": {"a": 5.583, "c": 10.432}, "sites": [["Sr", "2b", 0, 0, 0], ["Bi", "2c", "1/3", "2/3", 0.25], ["Te", "2d", "2/3", "1/3", 0.25], ["O", "12i", 0.0405, 0.3911, 0.6432]], "relaxed_in": "r²SCAN", "starting_structure": "a calculated one from the Alexandria database"}, "values": {"static_permittivity": null, "electronic_permittivity": null, "ionic_permittivity": null, "refractive_index": null, "principal_refractive_indices": null, "birefringence": null, "reflectance_below_the_gap": null, "electronic_polarisability_Å3_per_formula_unit": null, "static_permittivity_tensor": null, "electronic_permittivity_tensor": null, "born_charges_e": null, "infrared_active_frequencies_cm-1": null, "permittivity_that_each_adds": null, "other_optical_frequencies_cm-1": null, "highest_polar_longitudinal_frequency_cm-1": null}, "ground_state": {"method": "r²SCAN", "program": "dft", "energy_above_hull_meV_per_atom": 68, "magnetic_order": "ferromagnetic", "kind_of_order_is_decided_in_this_method": false}, "notes_on_the_results": {"notes": ["No permittivity is given. In r²SCAN the gap is under 0.3 eV, so the crystal was relaxed again in PBEsol. These results are for that crystal, and the structure that is given is the one from which it began. The new cell is 0.4% smaller. In PBEsol the crystal has no gap, so it screens a steady field completely.", "The crystal has no gap in r²SCAN, and a separate run found one of 0.36 eV in HSE06. Spin–orbit coupling, which is left out, may narrow or close this gap. In our tests on 266 insulators with bismuth, it took 0.45 eV off the gap in the median, and up to 1.7.", "The remaining notes are on the crystal's structure and ground state.", "The magnetic order is undecided, since a rougher run with opposed spins, which are slight within the atomic spheres, ended near or below parallel spins and wasn't followed up."]}, "run_times": {"this_property": ["PBEsol single point, 2 runs (18 atoms): 34 s (48 k-points, spin-polarised) and 37 s (405 k-points) on 4 vCPUs (Intel Xeon).", "PBEsol single point (18 atoms, 405 k-points, spin-polarised): 20 s on 16 vCPUs (Intel Xeon).", "PBEsol relaxation (18 atoms, 196 k-points, 6 steps): 10 s on 16 vCPUs (Intel Xeon).", "PBEsol single point with band energies, 2 runs (18 atoms, 405 k-points, spin-polarised): 19 s (bands at 19 k-points) and 39 s (bands at 123 k-points) on 16 vCPUs (Intel Xeon).", "Together these used 28 vCPU-minutes."]}}